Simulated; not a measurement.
{"formula": "Pd6Ag2Au", "space_group": "Fmmm", "property": "orbital make-up of the electronic states", "method": {"name": "r²SCAN, with Löwdin's projections of the states", "program": "our DFT code", "known_error": "In our tests on 61 crystals, our DFT code and VASP agreed within 0.05 eV on a centre and 1 point on a share nine times in ten, but another choice of orbitals often changes a share by 10 to 60% of itself, and typically moves a centre by 0.1 eV, or by 0.3 for an early metal's d and 0.7 for a metal's p."}, "notes": ["Our DFT code projects the states on free atoms' orbitals, made orthogonal by Löwdin's method, and our own script averages over energy, so counts and shares are approximate.", "A shell's centre is the mean energy of the middle 80% of its filled states, over all its element's atoms, and its marks are the means around their 10% and 90% points. Its count includes its share of the bonds, so a formally empty shell has one too.", "Energies are from the Fermi level, and states are counted down to −12 eV. A shell may have gaps between its marks, so its centre is a mean and needn't be a level. Weight in a distant band can pull a mark far out, and the centre too.", "Densities of states are of both spins, and are converged to about 5%, except beside narrow peaks and in dips. Those at the Fermi level are averaged over about 0.1 eV, so beside a steep edge they take in its tail.", "The rest of the states lies in shells that aren't named, such as most elements' outer s, or in no orbital, as between the atoms. Most metals' empty p shells aren't projected on, so their neighbours' counts and shares take in part of that weight.", "These states are calculated without spin–orbit coupling, which would split Au 5d."], "structure": {"cell": {"a": 3.948, "b": 11.844, "c": 12.063}, "sites": [["Pd", "8i", 0, 0, 0.3309], ["Pd", "16m", 0, 0.1668, 0.1694], ["Ag", "8h", 0, 0.3326, 0], ["Au", "4a", 0, 0, 0]], "relaxed_in": "r²SCAN", "starting_structure": "a calculated one from the Alexandria database"}, "values": {"filled_shells": {"Pd 4d": {"electrons_per_atom": 9.4, "centre_eV": -2.15, "lower_mark_eV": -4.4, "upper_mark_eV": -0.4}, "Ag 4d": {"electrons_per_atom": 9.8, "centre_eV": -4.17, "lower_mark_eV": -5.5, "upper_mark_eV": -2.1}, "Au 5d": {"electrons_per_atom": 9.7, "centre_eV": -3.97, "lower_mark_eV": -5.5, "upper_mark_eV": -1.5}}, "states_at_the_fermi_level_per_eV_per_atom": 0.95, "mean_states_per_eV_per_atom_in_ranges_from_the_fermi_level": {"−1.5 to 0 eV": 1.76, "−0.3 to 0 eV": 1.66, "0 to 0.3 eV": 0.55, "0 to 1.5 eV": 0.33}, "shares_at_the_fermi_level_percent": {"Pd 4d": 85, "Au 5d": 4, "Ag 4d": 2, "the rest": 9}, "states_at_the_fermi_level_per_eV_per_atom_of_its_element": {"Pd 4d": 1.21, "Ag 4d": 0.097, "Au 5d": 0.33}}, "ground_state": {"method": "r²SCAN", "program": "our DFT code", "energy_above_hull_meV_per_atom": 12, "magnetic_order": "none"}, "notes_on_the_results": {"notes": ["Within 1.5 eV of the Fermi level the density of states, per eV and atom and averaged over about 0.1 eV, is highest (2.09) at −0.40 eV. Within 1.5 eV of the Fermi level it is lowest (0.25) at the upper end of that range."]}, "run_times": {"this_property": ["Our DFT code, r²SCAN single point with density of states (9 atoms, 10×10×10 k-mesh, 18×18×18 k-mesh for the density of states): 1.8 min on 16 vCPUs (Intel Xeon)."]}}